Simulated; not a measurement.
{"formula": "ZrCu2Zn", "space_group": "Fm-3m", "property": "electron–phonon coupling and superconductivity", "method": {"name": "Harmonic phonons and their coupling to the electrons by linear response in r²SCAN, without spin–orbit coupling, and then the isotropic Eliashberg equations, with an assumed μ* of 0.13, the conventional value (arXiv:cond-mat/9604124), which we take at the phonons' root mean square energy", "program": "dft", "known_error": "In our tests on 39 superconductors it gave 0.3 to 5.5 times the measured transition temperature, and typically 1.3 times, on 20 its λ was typically 1.5 times the value inferred from experiment, and a few metals that hardly superconduct, or don't, got transitions of up to 12 K."}, "notes": ["The mesh of phonons stands for a supercell 13 Å wide. The electrons' smearing of 0.4 eV, with which the phonons were calculated, can hide a weak charge-density wave. For the sums over the Fermi surface, the phonons and their coupling were interpolated onto a much denser mesh.", "A transition temperature of zero means that none was found down to 0.1 K."], "caution": "Some of these results are doubtful; see the notes after them.", "structure": {"cell": {"a": 6.16}, "sites": [["Zr", "4a", 0, 0, 0], ["Cu", "8c", 0.25, 0.25, 0.25], ["Zn", "4b", 0.5, 0.5, 0.5]], "relaxed_in": "r²SCAN", "starting_structure": "a measured one from the Crystallography Open Database"}, "values": {"electron_phonon_coupling_lambda": 0.34, "lambda_by_the_element_that_moves": {"Zr": 0.1, "Cu": 0.2, "Zn": 0.05}, "three_lowest_branches_share_of_lambda_percent": 65, "most_strongly_coupled_share_of_the_zone_that_gives_half_of_lambda_percent": 36, "superconducting_temperature_K": 0.0, "superconducting_temperature_at_other_mu_star_K": {"0.10": 0.16, "0.16": 0}, "superconducting_temperature_anisotropic_K": 0.0, "sommerfeld_coefficient_with_phonon_enhancement_mJ_per_K2_per_mol_of_formula_units": 3.9, "states_of_both_spins_at_fermi_level_per_eV_per_atom": 0.31, "plasma_energy_eV": 4.5, "root_mean_square_fermi_speed_1e6_m_per_s": 0.6, "coupling_weighted_logarithmic_mean_phonon_energy_meV": 11, "coupling_weighted_root_mean_square_phonon_energy_meV": 15, "lambda_times_mean_square_phonon_energy_meV2": 74, "phonon_energy_below_which_half_of_lambda_lies_meV": 9.7, "highest_phonon_energy_meV": 29}, "ground_state": {"method": "r²SCAN", "program": "dft", "energy_above_hull_meV_per_atom": 0, "magnetic_order": "none"}, "notes_on_the_results": {"notes": ["With an eighth of the points on the mesh for the Fermi surface, λ comes out within 1%. The full mesh's density of states is within 3% of the converged one. The phonons' own mesh wasn't refined. The phonons were calculated directly at none of the wavevectors that would double the primitive cell, so an instability there could be missed."]}, "run_times": {"this_property": ["r²SCAN single point (4 atoms, 6×6×6 k-mesh): 3 s on 4 vCPUs (AMD EPYC 9R45).", "r²SCAN relaxation, 2 runs (4 atoms, 2 steps): 3 s (9×9×9 k-mesh) and 6 s (15×15×15 k-mesh) on 4 vCPUs.", "r²SCAN DFPT electron–phonon coupling with its ground state, Boltzmann resistivity and Eliashberg equations (4 atoms, 9×9×9 k-mesh, 3×3×3 q-mesh, 22×22×22 fine k- and q-mesh): 7.1 min on 16 vCPUs (AMD EPYC).", "Together these used 1.9 vCPU-hours."]}}